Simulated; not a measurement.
{"formula": "GeS2", "space_group": "P2_1/c", "property": "the gap in a hybrid made for molecules, with unscreened exchange at long range", "method": {"name": "a long-range corrected hybrid, starting from the crystal as relaxed in r²SCAN+rVV10", "program": "dft", "settings": {"hybrid": "CAM-B3LYP"}, "run_in": "CAM-B3LYP", "as_run": ["The DFT code calculated the crystal as relaxed in r²SCAN+rVV10, with no atom moved, in CAM-B3LYP, which has 19% exact exchange at short range and 65% at long range, with parameters fitted to molecules."], "in_general": "CAM-B3LYP (Yanai et al., 2004) and LC-ωPBE (Vydrov and Scuseria, 2006) lack a crystal's screening. Spin–orbit coupling and zero-point motion are left out. Allowing for those, in our tests CAM-B3LYP's gaps were 1 to 3 eV too wide in semiconductors and main-group oxides, and LC-ωPBE's 4 to 5, reaching 5 and 7 with partly filled d shells. CAM-B3LYP was within about 1 eV in alkali halides and alkaline-earth fluorides. The DFT code gives the levels and the moments. Our own scripts find the band edges, taking levels between the k-mesh's points from a like hybrid of shorter range."}, "notes": ["The DFT code calculated the crystal as relaxed in r²SCAN+rVV10, with no atom moved, in CAM-B3LYP, which has 19% exact exchange at short range and 65% at long range, with parameters fitted to molecules."], "structure": {"cell": {"a": 6.719, "b": 16.122, "c": 11.445, "beta": 90.79}, "sites": [["Ge", "4e", 0.1576, 0.1527, 0.279], ["Ge", "4e", 0.1734, 0.6925, 0.7761], ["Ge", "4e", 0.329, 0.1516, 0.7208], ["Ge", "4e", 0.3399, 0.5026, 0.7045], ["S", "4e", 0.0731, 0.1691, 0.5998], ["S", "4e", 0.1686, 0.6772, 0.2133], ["S", "4e", 0.1763, 0.6091, 0.622], ["S", "4e", 0.2213, 0.0364, 0.3779], ["S", "4e", 0.2727, 0.1129, 0.1053], ["S", "4e", 0.3293, 0.2442, 0.8633], ["S", "4e", 0.3332, 0.0257, 0.8006], ["S", "4e", 0.4202, 0.6677, 0.9019]], "relaxed_in": "r²SCAN+rVV10", "starting_structure": "a measured one from the Crystallography Open Database"}, "values": {"band_gap_by_CAM-B3LYP_in_eV": 6.33}, "notes_on_the_results": {"notes": ["Band gap (CAM-B3LYP): 6.33 eV, direct, at Γ. r²SCAN+rVV10's own gap is 2.72 eV, and direct."]}, "run_times": {"this_calculation": ["CAM-B3LYP single point (48 atoms, 4 k-points): 3.5 min on 32 vCPUs (Intel Xeon).", "The DFT code, double-range-separated hybrid single point with band energies (48 atoms, 4 k-points, bands at 8 k-points): 12 min on 32 vCPUs (Intel Xeon).", "Together these used 8.4 vCPU-hours."]}}